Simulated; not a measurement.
{"formula": "CsYCdSe3", "space_group": "Cmcm", "property": "point defect", "of": {"defect": "Y vacancy"}, "method": {"name": "r²SCAN+rVV10 supercell at one k-point, searched from several starting structures in PBEsol, corrected for its size, and set against HSE06's band edges", "program": "VASP 6.6.1, with our DFT code for the band edges and the permittivity, and pydefect 0.10.1 for the correction", "known_error": "This sort of defect wasn't checked systematically, but donors' levels deeper than 0.1 eV were 0.4 eV from measured ones on average, and anion vacancies' 0.6 eV, and localised holes were up to 0.8 eV too deep; formation energies were 0.5 eV off for Schottky and Frenkel pairs, nearly all in halides, and a like calculation of neutral oxygen vacancies was 0.8 eV off."}, "notes": ["Charges from +1 to −3 were calculated, in a supercell of 48 atoms whose images lie 10.2 Å apart. There, at one mean-value k-point, away from Γ, VASP relaxed 32 defect structures with PBEsol, and then, with r²SCAN+rVV10, the best at each charge that the defect held. A relaxation stops, often at its first step in the second functional, once it is predicted to gain under 4 meV more in the first or 8 meV in the second, and that gain is counted. One that runs out of steps may have up to 50 meV left. The size correction (after Kumagai and Oba) uses a static permittivity of 7.0 to 13.3 by axis.", "At a charge of −1 or above, the vacancy's holes can bond the anions around it in many ways. So further starting structures brought those anions together, or moved one towards the empty site. The most promising new structures, if any, were also relaxed in r²SCAN+rVV10, and count where it finds them clearly lower. A still lower one isn't ruled out.", "The remaining notes are on the crystal's structure and ground state.", "The gap in r²SCAN+rVV10 is typically 20 to 30% too narrow, by our tests."], "caution": "Some of these results are doubtful; see the notes after them.", "values": {"host_band_gap_eV": 3.14, "stable_charges": [1, -1, -2, -3], "further_charges_may_be_stable": true, "transition_levels": [{"charges": "+1/-1", "above_valence_band_eV": 0.77, "below_conduction_band_eV": 2.37}, {"charges": "-1/-2", "above_valence_band_eV": null, "below_conduction_band_eV": null}, {"charges": "-2/-3", "above_valence_band_eV": 1.55, "below_conduction_band_eV": 1.59, "kind": "hole localised at the defect"}], "formation_energy_with_fermi_level_at_valence_band_top_eV": {"+1": 1.5, "0": 2.4, "-1": 3.04, "-2": 4.11, "-3": 5.67}, "formation_energy_with_fermi_level_in_mid_gap_eV": 0.96, "growth_for_these_energies": {"favours_the_defect": "most", "chemical_potentials_from_elements_at_0_K_eV": {"Y": -5.6}, "in_equilibrium_with": ["solid CdSe from the Materials Project", "solid Cs₂Cd₃Se₄ (structure by analogy)", "solid CsYSe₄ from Alexandria"]}, "opposite_growth": {"chemical_potentials_from_elements_at_0_K_eV": {"Y": -3.35}, "in_equilibrium_with": ["elemental Cd", "solid CsYSe₂ (structure by analogy)", "solid CsY₃Se₅ (structure by analogy)"], "adds_to_formation_energy_eV": 2.25}, "unpaired_electrons": {"+1": 0, "-1": 0, "-2": 1, "-3": 0}, "capture_of_a_carrier": {"charge_before": -2, "captures": "electron", "zero_phonon_line_eV": 1.59, "relaxation_energy_eV": 0.73, "mean_phonon_energy_meV": 15, "huang_rhys_factor": 50.0, "classical_barrier_to_nonradiative_capture_eV": 0.25, "emission_peak_if_radiative_eV": 0.86, "emission_width_at_300_K_eV": 0.46}}, "structure": {"cell": {"a": 4.247, "b": 15.82, "c": 11.094}, "sites": [["Cs", "4c", 0, 0.2571, 0.25], ["Y", "4a", 0, 0, 0], ["Cd", "4c", 0, 0.5431, 0.25], ["Se", "4c", 0, 0.9407, 0.25], ["Se", "8f", 0, 0.379, 0.5444]], "relaxed_in": "r²SCAN+rVV10", "starting_structure": "a measured one from the Crystallography Open Database"}, "ground_state": {"method": "r²SCAN+rVV10", "program": "our DFT code", "energy_above_hull_meV_per_atom": 0, "magnetic_order": "none"}, "notes_on_the_results": {"notes": ["Aligned by the mean electrostatic potential, HSE06's valence-band top lies 0.28 eV below r²SCAN+rVV10's, and its conduction-band bottom 0.19 eV above r²SCAN+rVV10's, whose gap is 2.66 eV with the supercell's settings. Unless it is said below, a deep level stays put while those edges move, so its depth changes by that edge's shift.", "The level (+1/−1) takes more than one electron at once (negative U), and there the charge 0 lies 0.14 eV higher. The level (−1/−2) isn't settled, since if the localised hole comes out too deep, it comes out too near the valence band. The crossing (−1/−3) doesn't depend on that, and lies 1.31 eV above the valence-band top. At the level (−2/−3) the hole is localised on a pair of Se that were 4.25 Å apart. Its energy is taken from the orbital that it empties, in the distorted cell with that orbital filled, since r²SCAN would spread it out, and moves with the valence-band top from r²SCAN to HSE06.", "At a charge of −3, its 6 nearest Se (at first 2.90 to 2.93 Å away) move about 0.25 Å outwards. At a charge of −1, its 6 nearest Se (at first 2.90 to 2.93 Å away) move by up to 0.3 Å outwards and 0.7 Å inwards, and two Se have formed a bond of 2.40 Å. At a charge of +1, its 6 nearest Se (at first 2.90 to 2.93 Å away) move by up to 0.3 Å outwards and 0.7 Å inwards, and 4 atoms have between them formed 2 Se–Se bonds of 2.40 Å. At a charge of −2 the defect has the localised hole. It is shared by two Se, which close from 4.25 to 3.56 Å and hold 47% and 42% of its orbital.", "At a charge of −2 the defect can capture an electron from the conduction-band bottom, which frees 1.59 eV. The atoms then move, by 6.9 amu^½ Å in mass-weighted distance, and give 0.73 eV to phonons, so the emission peaks at 0.86 eV. Of that relaxation, 0.18 eV is the correction for the cell's size, mostly for the ions' polarisation beyond it. The motion and its forces are only those within the cell. By the forces that set off that motion, the phonons' mean energy is 15 meV, and so the Huang–Rhys factor is 50. That makes the band 0.24 eV wide at half its height in the cold, and 0.46 eV at 300 K. The two states' parabolas cross 0.25 eV up, which is the classical barrier to capture without light. Any error in HSE06's gap passes into these energies. Stiff modes rule the phonons' mean energy, so the Huang–Rhys factor is a lower bound. In our tests in GaN, this method's emission peaks were 0.15 to 0.9 eV too low.", "With the Fermi level at the conduction-band bottom, Cd on Y's site and a distant vacancy of Cd together cost 0.7 eV less, so there this vacancy may turn into such a pair.", "These numbers aren't settled, and are only for information. Counted from the valence-band top, the runs put the level (−1/−2) at 1.07 eV.", "With the Fermi level less than 1.25 eV below the conduction-band bottom its energy is below zero, so it would form until it had pushed the Fermi level back.", "The size correction reaches 1.9 eV, so the energy at a charge of −3 is less sure. The charge −2 is stable by only 0.24 eV, which is within this method's error, so it may not be stable at all. HSE06 often makes so wide a gap too narrow, by a few tenths of an eV or, in the widest, by over 2 eV, so levels may lie further from one edge or both than is given, and one just inside the true gap may be missed. The edges' error also passes into the formation energies of charged states, and of those with a shallow or localised carrier."]}, "run_times": {"this_property": ["Our DFT code, r²SCAN single point, 2 runs (12 atoms): 15 s (24 k-points) and 19 s (120 k-points) on 4 vCPUs (AMD EPYC).", "Our DFT code, r²SCAN single point with band energies (12 atoms, 24 k-points, bands at 49 k-points): 9 s on 16 vCPUs (Intel Xeon).", "Our DFT code, r²SCAN single point with band energies (12 atoms, 24 k-points, bands at 8 k-points): 12 s on 4 vCPUs (AMD EPYC).", "Our DFT code, HSE06 single point with band energies (12 atoms, 24 k-points, bands at 1 k-point): 77 s on 16 vCPUs (AMD EPYC).", "Our DFT code, r²SCAN single point with band energies (12 atoms, 81 k-points, bands at 4 k-points): 21 s on 4 vCPUs (Intel Xeon).", "Our DFT code, r²SCAN DFPT Γ-point phonons, permittivity and Born charges with their ground state (12 atoms, 40 k-points, further k-points of its own for the field's response): 59 s on 16 vCPUs (AMD EPYC).", "pydefect, finite-size charge corrections, 42 runs: 2 to 5 s each on 4 vCPUs, summing to 1.7 min.", "Its runs, timed or not, include those on the perfect crystal, and any on an element, but not those behind its hull of competing phases."]}}